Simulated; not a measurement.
{"formula": "Mn3WO6", "space_group": "R3", "property": "refractive index and optical absorption", "method": {"name": "r²SCAN+U by independent particles, moved to HSE06's gap, without excitons, local fields, phonons or spin–orbit coupling", "program": "dft", "known_error": "We have no test on magnets, and in our tests on 54 other crystals with direct gaps over 1.2 eV, it missed the refractive index measured below the gap by 3% on average."}, "notes": ["In a magnet one shift for all transitions is crude, and those within an ion's own shell, which colour many such crystals, are missing. If p, d or f levels of W form a band edge, spin–orbit coupling mixes them, which can brighten a weak or forbidden transition, though not one that parity forbids.", "Spin–orbit coupling, which is left out, narrows the band gap by an estimated 0.09 eV, and may move the onsets by as much.", "The onsets share the error of HSE06's gap. In our tests on 44 magnetic insulators of 3d metals, HSE06 missed the measured gap, mostly an edge of absorption, by 0.7 eV on average, and was usually too wide.", "Coordinates of k are in the reciprocal axes of the conventional cell.", "The remaining notes are on the crystal's structure and ground state.", "In our tests on oxides of divalent Mn or Ni, the gap in r²SCAN with a U was mostly too narrow, by up to 1.8 eV.", "r²SCAN+U can choose the wrong magnetic order, or give one to a crystal that really has none."], "structure": {"cell": {"a": 5.325, "c": 14.071}, "sites": [["Mn", "3a", 0, 0, 0], ["Mn", "3a", 0, 0, 0.2254], ["Mn", "3a", 0, 0, 0.505], ["W", "3a", 0, 0, 0.7167], ["O", "9b", 0.011, 0.3783, 0.4489], ["O", "9b", 0.0575, 0.6812, 0.2903]], "relaxed_in": "r²SCAN+U (U = 1.7 eV on Mn and 3 eV on W)", "starting_structure": "a calculated one from the Open Quantum Materials Database"}, "values": {"refractive_index_at_long_wavelengths": 2.24, "electronic_permittivity": 5.04, "refractive_index_at_589_nm": 2.38, "refractive_index_at_589_nm_by_polarisation": {"across c": 2.39, "along c": 2.35}, "birefringence_at_long_wavelengths": 0.043, "birefringence_at_589_nm": 0.043, "abbe_number": 11, "onset_of_direct_absorption_at_1_per_μm_eV": 3.15, "onset_above_band_gap_eV": 0.1, "onset_of_direct_absorption_at_10_per_μm_eV": 3.33, "direct_absorption_at_589_nm_per_μm": 0, "efficiency_of_an_ideal_solar_cell_0.5_μm_thick_by_direct_absorption_percent": 3.0}, "ground_state": {"method": "r²SCAN+U", "program": "dft", "energy_above_hull_meV_per_atom": 9, "magnetic_order": "ferrimagnetic"}, "notes_on_the_results": {"notes": ["Every transition is moved up by 0.87 eV, which makes the least direct gap 3.11 eV, as in HSE06. The band gap in HSE06 is 3.05 eV, and without phonons nothing is absorbed between the two.", "The transition across r²SCAN+U's least direct gap, at the zone-boundary point k = (0.5, 0, 0.5), is weak: its Kane energy 2|p|²/m is 0.12 eV, as a mean over polarisations (0.14 across c and 0.09 along c). No transition at that point up to 3.0 eV higher has a mean Kane energy of 1 eV.", "The polarisations' onsets lie close together: their spread, from where one reaches 1 per μm to where all do, is 0.01 eV.", "Up to 10 eV, the mean ε₂, smoothed, has peaks of 7.4 at 3.7 eV, 3.1 at 5.1 eV, 4.5 at 6.8 eV and 4.2 at 8.3 eV.", "Sunlight (AM1.5G) offers 1.6 mA/cm² above the band gap of 3.05 eV, of which a film 500 nm thick on a mirror, with no reflection at its front, absorbs 1.2 by direct transitions. With only the radiative loss of a perfect absorber with that gap, a film's efficiency would be 3.0%."]}, "run_times": {"this_property": ["HSE06 single point with band energies (10 atoms, 4×4×4 k-mesh, bands at 4 k-points, spin-polarised): 38 s on 16 vCPUs (AMD EPYC).", "r²SCAN+U single point with independent-particle optics, 2 runs (10 atoms, 392 k-points, spin-polarised): 34 s (1 k-point for the optics, 35 empty bands) and 4.2 min (48 empty bands) on 16 vCPUs (AMD EPYC).", "Together these used 87 vCPU-minutes."]}}